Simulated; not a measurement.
{"formula": "ZrCoGe2", "space_group": "P4/nmm", "property": "electric field gradients and quadrupole couplings", "method": {"name": "r²SCAN", "program": "dft", "known_error": "In our tests on 74 crystals, none a known magnet or with a U, 83 quadrupole couplings lay typically 10% from the measured ones, but small ones can be far off, and in four salts with nearly degenerate d orbitals Fe's Mössbauer splittings were mostly 1.6 to 3 times too large."}, "notes": ["The gradients are for atoms at rest. Vzz is the tensor's principal value of largest size. A coupling is the size of eQVzz/h, for the isotope's tabulated quadrupole moment Q (Stone, IAEA, INDC(NDS)-0833, 2021). A site's number counts its element's sites in the structure's order.", "The gradients are those of the magnetic state, whose order, uneven filling of the orbitals or slight distortion can give a site a gradient or an asymmetry that the structure's symmetry forbids. Where it makes a site's atoms differ, the largest is given. An NQR line leaves out the hyperfine field of that order, which would split it.", "The remaining notes are on the crystal's structure and ground state.", "r²SCAN puts the magnetic metals Cr, Fe and Co too low in energy beside many of their compounds, so one that has been made can seem unstable, most of all where that element is among its competing phases.", "r²SCAN can give a metal moments that are too large, or that the real one lacks, and can choose the wrong order."], "caution": "Some of these results are doubtful; see the notes after them.", "structure": {"origin_choice": 2, "cell": {"a": 3.796, "c": 8.966}, "sites": [["Zr", "2c", 0.25, 0.25, 0.2539], ["Co", "2a", 0.75, 0.25, 0], ["Ge", "2b", 0.75, 0.25, 0.5], ["Ge", "2c", 0.25, 0.25, 0.8445]], "relaxed_in": "r²SCAN", "starting_structure": "a calculated one from the Alexandria database"}, "values": {"sites": {"Zr": {"Vzz_1e21_V_per_m2": -3.2, "asymmetry": 0.0, "isotope": "91Zr", "quadrupole_coupling_size_MHz": 13.6, "highest_NQR_line_MHz": 4.09}, "Co": {"Vzz_1e21_V_per_m2": -0.71, "asymmetry": 0.0, "Vzz_axis": "along c", "isotope": "59Co", "quadrupole_coupling_size_MHz": 7.16, "highest_NQR_line_MHz": 1.53}, "Ge1": {"Vzz_1e21_V_per_m2": -13.4, "asymmetry": 0.0, "isotope": "73Ge", "quadrupole_coupling_size_MHz": 63.4, "highest_NQR_line_MHz": 10.6}, "Ge2": {"Vzz_1e21_V_per_m2": 4.75, "asymmetry": 0.0, "isotope": "73Ge", "quadrupole_coupling_size_MHz": 22.5, "highest_NQR_line_MHz": 3.76}}}, "ground_state": {"method": "r²SCAN", "program": "dft", "energy_above_hull_meV_per_atom": 23, "magnetic_order": "antiferromagnetic"}, "notes_on_the_results": {"notes": ["At Co, a coarser mesh of k-points changes the gradient by 15%.", "By Löwdin's projections, Co's d orbitals hold 7.90 electrons, and dxy + dx²−y² − (dxz + dyz)/2 − dz² is −0.07, with z along the axis of Vzz. These counts move charge from anions to cations, so they compare only between sites with like neighbours, and to about 0.03 electron. A positive imbalance makes Vzz more positive, but uneven p orbitals, which aren't counted, often outweigh it.", "At Zr, Ge1 and Ge2, a coarser mesh of k-points may change the gradient by up to a quarter, or by 0.04 × 10²¹ V/m² where it is small."]}, "run_times": {"this_property": ["r²SCAN single point with electric field gradients, 2 runs (16 atoms, spin-polarised): 50 s (324 k-points) and 1.7 min (864 k-points) on 16 vCPUs (AMD EPYC).", "r²SCAN single point (16 atoms, 324 k-points, spin-polarised): 61 s on 16 vCPUs (AMD EPYC).", "Together these used 57 vCPU-minutes."]}}